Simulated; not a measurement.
{"formula": "K2HgNpO6", "space_group": "C2/m", "property": "relaxed structure and formation energy", "method": {"name": "r²SCAN", "program": "dft", "known_error": "On compounds of Pa to Cm in our tests, with or without rVV10, it missed over 50 measured formation enthalpies by 0.07 to 0.08 eV per atom and 147 volumes by 2.2% on average."}, "notes": ["A learned potential took the relaxation's first steps, and DFT finished it. No distortion of lower symmetry was looked for, except any that an order of spins or orbitals brings, so the crystal may be unstable against one.", "The values with spin–orbit coupling rest on a further run, with no atom moved and the spins started along c. All the others leave it out. With Pa to Cm we haven't tested the coupling's effect on the formation energy against measurement, and it can differ much between functionals and between programs.", "The hull is built from a list of measured and predicted phases of these elements, in the same method. Most of those were relaxed by a learned potential and then loosely by DFT, which in a few left the potential's cell as it was.", "In our tests the cohesive energies of Th to Cm missed by up to 1 eV per atom.", "The states at the Fermi level are averaged over about 0.1 eV.", "A label such as O1 counts that element's sites, in the structure's order.", "The formation energy is relative to bcc K, solid Hg, α-Np and O₂ molecules.", "Our list of phases has no other structure of this formula, so none was compared.", "Neptunium has no stable isotope, so this crystal is radioactive.", "Without a U, r²SCAN can turn an insulating oxide or halide with moments into a metal.", "r²SCAN can give a metal moments that are too large, or that the real one lacks, and can choose the wrong order."], "caution": "Some of these results are doubtful; see the notes after them.", "structure": {"cell": {"a": 8.234, "b": 8.396, "c": 6.091, "beta": 132.02}, "sites": [["K", "4g", 0, 0.2433, 0], ["Hg", "2c", 0, 0, 0.5], ["Np", "2d", 0, 0.5, 0.5], ["O", "4h", 0, 0.2559, 0.5], ["O", "4i", 0.2154, 0, 0.4259], ["O", "4i", 0.3282, 0, 0.089]], "relaxed_in": "r²SCAN", "before_relaxation": {"source": "a calculated one from the Alexandria database", "space_group": "C2/m", "cell": {"a": 8.237, "b": 9.101, "c": 6.025, "beta": 132.27}, "sites": [["K", "4g", 0, 0.2437, 0], ["Hg", "2c", 0, 0, 0.5], ["Np", "2d", 0, 0.5, 0.5], ["O", "4h", 0, 0.2862, 0.5], ["O", "4i", 0.1992, 0, 0.4066], ["O", "4i", 0.3306, 0, 0.0727]]}}, "values": {"formation_energy_eV_per_atom": -1.874, "energy_above_hull_meV_per_atom": 115, "cohesive_energy_eV_per_atom": 4.23, "band_gap_eV": 0.0, "states_at_fermi_level_per_eV_per_atom": 0.22, "unenhanced_sommerfeld_coefficient_mJ_per_K2_per_mol_of_atoms": 0.52, "density_g_per_cm3": 6.5, "volume_Å3_per_atom": 15.64, "magnetic_order": "ferromagnetic", "kind_of_order_is_decided_in_this_method": false, "net_moment_μB_per_formula_unit": 0.76, "formation_energy_with_spin_orbit_eV_per_atom": -1.921, "band_gap_with_spin_orbit_eV": 0.0, "dimensions_of_bonding": 3, "is_polar": false, "nearest_neighbours_Å": {"Np–O": 1.88, "Hg–O": 2.1, "K–O": 2.81}, "neighbours": {"K": "12 O at 2.81 to 3.38 Å [distorted KO₁₂ cuboctahedron]", "Hg": "6 O (2 at 2.10, 2 at 2.15 and 2 at 2.68 Å) [HgO₄ square]", "Np": "6 O (2 at 1.88, 2 at 2.05 and 2 at 2.07 Å) [NpO₆ octahedron, uneven bonds]", "O1": "1 Np at 2.05 Å, 1 Hg at 2.15 Å and 4 K (2 at 3.05 and 2 at 3.07 Å)", "O2": "1 Np at 2.07 Å, 1 Hg at 2.10 Å and 4 K (2 at 2.81 and 2 at 3.38 Å)", "O3": "1 Np at 1.88 Å, 1 Hg at 2.68 Å and 4 K (2 at 2.82 and 2 at 3.13 Å)"}, "shortest_distances_of_other_pairs_Å": {"K–Hg": 3.67, "K–Np": 3.69}, "lowest_mixture_of_other_formulas": [{"formula": "K2NpO4", "space_group": "I4/mmm", "share_of_atoms": 0.7, "formation_energy_eV_per_atom": -2.722, "structure_is_from": "the Materials Project"}, {"formula": "HgO", "space_group": "Pnma", "share_of_atoms": 0.2, "formation_energy_eV_per_atom": -0.403, "structure_is_from": "the Materials Project"}, {"formula": "O2", "space_group": "C2/m", "share_of_atoms": 0.1, "formation_energy_eV_per_atom": -0.028, "structure_is_from": "the Materials Project"}], "energy_above_that_mixture_meV_per_atom": 115}, "notes_on_the_results": {"notes": ["Through its 6 O, Hg shares corners with 6 Np. Through its 6 O, Np shares corners with 6 Hg. That count leaves out K.", "The magnetic order is undecided, since a rougher run with opposed spins, which are slight within the atomic spheres, ended near or below parallel spins and wasn't followed up.", "It has no gap, as the valence and conduction bands overlap, by at least 0.44 eV.", "With spin–orbit coupling it has no gap, as the valence and conduction bands, of both spins together, overlap by at least 0.84 eV. Without it there is none, as they overlap by at least 0.44 eV. The two overlaps come from different k-points, so a change in them needn't all be the coupling's. Its states at the Fermi level have no value with spin–orbit coupling, since the ground state and the further runs with it and without it don't all have the same net moment, which may or may not be the coupling's doing.", "The moments vanish in a run with spin–orbit coupling, so the magnetic order that is given may exist only without it."]}, "run_times": {"relaxation_and_ground_state": ["The learned potential PET-OMat, first guess at the structure, which DFT may not use (10 atoms): 13 s on 4 vCPUs (AMD EPYC).", "r²SCAN single point, 3 runs (10 atoms): from 20 s (192 k-points, light settings) to 54 s (168 k-points, spin-polarised, light settings) on 4 vCPUs (Intel Xeon), summing to 1.9 min.", "r²SCAN single point, 12 runs: from 11 s (10 atoms, 192 k-points, spin-polarised, light settings) to 98 s (20 atoms, 96 k-points, spin-polarised, light settings) on 16 vCPUs, summing to 8.8 min.", "r²SCAN relaxation, 3 runs (10 atoms): from 47 s (245 k-points, spin-polarised, 3 steps) to 4.2 min (6×6×6 k-mesh, spin-polarised, 17 steps) on 16 vCPUs (Intel Xeon), summing to 6.1 min.", "r²SCAN single point with band energies, 5 runs (10 atoms, 540 k-points, spin-polarised): from 31 s (bands at 6 k-points) to 90 s (bands at 400 k-points) on 16 vCPUs (Intel Xeon), summing to 4.3 min.", "r²SCAN single point with density of states (10 atoms, 5×5×5 k-mesh, 10×10×10 k-mesh for the density of states, spin-polarised): 12 s on 16 vCPUs (AMD EPYC).", "r²SCAN+SOC single point with density of states, 2 runs (10 atoms, 5×5×5 k-mesh, 10×10×10 k-mesh for the density of states): 4.1 to 15 min each on 16 vCPUs (Intel Xeon).", "r²SCAN+SOC single point with density of states (10 atoms, 5×5×5 k-mesh, 10×10×10 k-mesh for the density of states): 3.5 min on 32 vCPUs (Intel Xeon).", "r²SCAN+SOC single point with band energies (10 atoms, 5×5×5 k-mesh, bands at 18 k-points): 51 s on 16 vCPUs (AMD EPYC).", "Together these used 12 vCPU-hours."]}}